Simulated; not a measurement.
{"formula": "AgCuSe", "space_group": "C2/m", "property": "Bader charges", "method": {"name": "r²SCAN, with Bader's analysis of the density", "program": "our DFT code", "known_error": "In our tests on over 100 crystals, our DFT code's and VASP's mean charges of an element differed by 0.01 e in the median, and by about 0.3 e at most, in perchlorates, where our DFT code's match a calculation with all the electrons."}, "notes": ["A Bader charge is not an oxidation state: in a salt it's usually smaller, and in an alloy it also counts how the atoms share the space.", "Our own script averages the atoms' charges, and gives any maximum of the density on a bond between two like atoms of a non-metal or metalloid to those atoms.", "Electrons between the atoms, as in an electride, count as an atom's unless the density has a maximum there.", "The remaining notes are on the crystal's structure and ground state.", "r²SCAN puts Cu's and Ag's filled d levels too high, so such a compound's gap is typically 0.6 to 1.1 eV too narrow, and can close."], "caution": "The crystal's structure or ground state is in some doubt; see the notes after the results.", "structure": {"cell": {"a": 7.688, "b": 5.139, "c": 6.198, "beta": 101.51}, "sites": [["Ag", "4i", 0.0522, 0, 0.2603], ["Cu", "4e", 0.25, 0.25, 0], ["Se", "4i", 0.2948, 0, 0.7063]], "relaxed_in": "r²SCAN", "starting_structure": "a calculated one from the Alexandria database"}, "values": {"mean_charges_e": {"Ag": 0.27, "Cu": 0.29, "Se": -0.56}, "mean_basin_volumes_Å3": {"Ag": 19.6, "Cu": 14.2, "Se": 26.2}}, "ground_state": {"method": "r²SCAN", "program": "our DFT code", "energy_above_hull_meV_per_atom": 8, "magnetic_order": "none"}, "notes_on_the_results": {"notes": ["The remaining notes are on the crystal's structure and ground state.", "Only estimates put some other structures of this formula higher, so one may still be lower. They rest partly on a stored DFT result in our DFT code's r²SCAN+rVV10, shifted by a fit to the scale of our DFT code's r²SCAN, and partly on a structure that a learned potential relaxed, and DFT didn't."]}, "run_times": {"this_property": ["Our DFT code, r²SCAN single point with Bader charges (6 atoms, 784 k-points): 43 s on 4 vCPUs (AMD EPYC)."]}}